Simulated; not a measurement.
{"formula": "Pd8Ga2Sn", "space_group": "Immm", "property": "orbital make-up of the electronic states", "method": {"name": "r²SCAN, with Löwdin's projections of the states", "program": "our DFT code", "known_error": "In our tests on 61 crystals, our DFT code and VASP agreed within 0.05 eV on a centre and 1 point on a share nine times in ten, but another choice of orbitals often changes a share by 10 to 60% of itself, and typically moves a centre by 0.1 eV, or by 0.3 for an early metal's d and 0.7 for a metal's p."}, "notes": ["Our DFT code projects the states on free atoms' orbitals, made orthogonal by Löwdin's method, and our own script averages over energy, so counts and shares are approximate.", "A shell's centre is the mean energy of the middle 80% of its filled states, over all its element's atoms, and its marks are the means around their 10% and 90% points. Its count includes its share of the bonds, so a formally empty shell has one too.", "Energies are from the Fermi level, and states are counted down to −12 eV, or −17 for Ga 4s, Ga 4p, Sn 5s and Sn 5p. A shell may have gaps between its marks, so its centre is a mean and needn't be a level. Weight in a distant band can pull a mark far out, and the centre too.", "Densities of states are of both spins, and are converged to about 5%, except beside narrow peaks and in dips. Those at the Fermi level are averaged over about 0.1 eV, so beside a steep edge they take in its tail.", "The rest of the states lies in shells that aren't named, such as most elements' outer s, or in no orbital, as between the atoms. Most metals' empty p shells aren't projected on, so their neighbours' counts and shares take in part of that weight.", "These states are calculated without spin–orbit coupling, which would split Sn 5p."], "structure": {"cell": {"a": 4.067, "b": 6.927, "c": 12.133}, "sites": [["Pd", "4g", 0, 0.3031, 0], ["Pd", "4i", 0, 0, 0.1506], ["Pd", "8l", 0, 0.2229, 0.3361], ["Ga", "4j", 0.5, 0, 0.3161], ["Sn", "2b", 0, 0.5, 0.5]], "relaxed_in": "r²SCAN", "starting_structure": "a calculated one from the Alexandria database"}, "values": {"filled_shells": {"Pd 4d": {"electrons_per_atom": 9.3, "centre_eV": -2.84, "lower_mark_eV": -4.8, "upper_mark_eV": -1.1}, "Ga 4s": {"electrons_per_atom": 1.2, "centre_eV": -6.97, "lower_mark_eV": -8.3, "upper_mark_eV": -1.7}, "Ga 4p": {"electrons_per_atom": 2.1, "centre_eV": -3.62, "lower_mark_eV": -5.6, "upper_mark_eV": -0.7}, "Sn 5s": {"electrons_per_atom": 1.3, "centre_eV": -8.19, "lower_mark_eV": -9.6, "upper_mark_eV": -1.9}, "Sn 5p": {"electrons_per_atom": 2.4, "centre_eV": -4.27, "lower_mark_eV": -5.8, "upper_mark_eV": -1.2}}, "states_at_the_fermi_level_per_eV_per_atom": 0.32, "mean_states_per_eV_per_atom_in_ranges_from_the_fermi_level": {"−1.5 to 0 eV": 0.91, "−0.3 to 0 eV": 0.33, "0 to 0.3 eV": 0.3, "0 to 1.5 eV": 0.32}, "shares_at_the_fermi_level_percent": {"Pd 4d": 52, "Ga 4p": 18, "Sn 5p": 9, "Ga 4s": 4, "Sn 5s": 3, "the rest": 14}, "states_at_the_fermi_level_per_eV_per_atom_of_its_element": {"Pd 4d": 0.23, "Ga 4s": 0.073, "Ga 4p": 0.32, "Sn 5s": 0.092, "Sn 5p": 0.32}}, "ground_state": {"method": "r²SCAN", "program": "our DFT code", "energy_above_hull_meV_per_atom": 34, "magnetic_order": "none"}, "notes_on_the_results": {"notes": ["Within 1.5 eV of the Fermi level the density of states, per eV and atom and averaged over about 0.1 eV, is highest (1.93) at the lower end of that range. Within 1.5 eV of the Fermi level it is lowest (0.28) at +0.45 eV."]}, "run_times": {"this_property": ["Our DFT code, r²SCAN single point with density of states (11 atoms, 9×9×9 k-mesh, 17×17×17 k-mesh for the density of states): 61 s on 16 vCPUs (Intel Xeon)."]}}